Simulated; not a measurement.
{"formula": "NdSbTe", "space_group": "P4/nmm", "property": "Seebeck coefficient against doping and temperature", "of": {"carriers": "electrons"}, "method": {"name": "Boltzmann equation at a constant relaxation time, on r²SCAN's bands with spin–orbit coupling and without rVV10", "program": "VASP 6.6.1 and BoltzTraP2 26.3.1", "known_error": "In our tests on six undoped semimetals at 300 K, it had the wrong sign in four, and missed the measured coefficients by 9 to 177 μV/K. In later tests with our DFT code on ScAs and WSi₂, whose bands overlap by over 1 eV, it had the right signs, and missed their small coefficients by up to 7 μV/K. Our only test on a doped crystal whose bands overlap by over 0.1 eV in r²SCAN was Cu₃SbSe₄, which is really a semiconductor, and there it missed measured coefficients by up to 340 μV/K."}, "notes": ["The bands are VASP's, with its own PAW files, since our DFT code can't give spin–orbit coupling with the PAW files that we made to hold 4f in the core. So their gap without the coupling can differ from the ground state's.", "BoltzTraP2 interpolated the bands from 655 k-points that symmetry leaves distinct, and misses further points near the edges by about 12 meV.", "Each mass is that of one parabolic band with as many electrons and the same conductivity or Seebeck coefficient. Those are of the electrons alone, and count the undoped crystal's own among them.", "While one sign of carrier conducts, the coefficient depends on how the relaxation time changes with energy, and not on its length. The second set of values has scattering in proportion to the density of states, which in doped crystals missed measurements by more, nearly always falling short, and sometimes had the wrong sign. Among undoped semimetals it had the measured sign in CoSi, NbP, NbAs, TaAs and ScAs, but on r²SCAN's bands not in Fe₂VAl.", "Doping only moves the Fermi level in the static crystal's bands, which is crude at 10²¹ per cm³. Phonon drag and polarons are left out, and whether the crystal can be so doped or so heated isn't calculated.", "The remaining notes are on the crystal's structure and ground state.", "Nd is calculated as trivalent, with its 4f electrons held in the core, so their moment and levels are left out. Its PAW file is pslibrary's, regenerated with an added f projector that was set by agreement with VASP.", "The ground state's values with spin–orbit coupling are our DFT code's without it, plus the changes that VASP finds in r²SCAN, since our DFT code can't add it with our PAW files that hold 4f electrons in the core."], "caution": "Some of these results are doubtful; see the notes after them.", "structure": {"origin_choice": 2, "cell": {"a": 4.32, "c": 9.549}, "sites": [["Nd", "2c", 0.25, 0.25, 0.2757], ["Sb", "2a", 0.75, 0.25, 0], ["Te", "2c", 0.25, 0.25, 0.6234]], "relaxed_in": "r²SCAN+rVV10", "starting_structure": "a calculated one from the Materials Project"}, "values": {"seebeck_coefficient_microvolt_per_K": null}, "ground_state": {"method": "r²SCAN+rVV10", "program": "our DFT code", "energy_above_hull_meV_per_atom": 0, "magnetic_order_without_4f_moments": "none"}, "notes_on_the_results": {"notes": ["The interpolation misses further points near the edges by about 12 meV, which is more than our check allows. So the figures are only a guide, and aren't counted as this crystal's values.", "The undoped crystal's own electrons and holes change the coefficient by 10 μV/K or more up to 10²⁰ per cm³ at 300 K, up to 10²⁰ at 600 K and up to 10²¹ at 900 K, and the second set's often at heavier doping and lower temperature too. Those values hang on the overlap, and on giving electrons and holes the same relaxation time. r²SCAN can close a real gap.", "The bands have an overlap of 0.29 eV, against an overlap of 0.34 eV without spin–orbit coupling. A narrow gap or an overlap can change much with the method, and these results with it. The 4f electrons of Nd are held in the core. That leaves out their moments, which would scatter the carriers, and their levels, which may lie in the gap and trap them.", "Within 0.3 eV of their bottom, the conduction bands have minima at a point near k = (0.43, 0.02, 0.04) (4 valleys), at a point near k = (0.36, 0.08, 0) (8 valleys, 0.12 eV higher) and at a point near k = (0.31, 0.11, 0) (8 valleys, 0.17 eV higher). Here k is in the reciprocal axes of the conventional cell. Valleys with a barrier of under 15 meV between them count as one.", "If the real crystal has a gap, even HSE06 may leave it too narrow or closed, since the structure was relaxed without one, which can move the bonds that set it.", "The undoped values hang on the overlap, and the coefficient above all on the assumption that electrons and holes have the same relaxation time.", "The values without an axis are for grains of all orientations side by side. It can conduct under 5% as well along c as it does at best, so the coefficient there is of little use, and a few carriers of the other sign can set it.", "The highest power factor is sought among the dopings of 10¹⁷ to 10²¹ per cm³ that give the coefficient the carriers' own sign, and leave the Fermi level within 0.5 eV of the overlap. At 300, 600 and 900 K its coefficient is under 100 μV/K in size, so the carriers' own conduction of heat would leave a poor thermoelectric."]}, "run_times": {"this_property": ["VASP, r²SCAN single point, 3 runs (6 atoms): from 48 s (32 k-points, light settings) to 1.8 min (294 k-points) on 4 vCPUs (AMD EPYC), summing to 3.6 min.", "VASP, r²SCAN single point with band energies (6 atoms, 256 k-points, bands at 376 k-points): 15 min on 4 vCPUs (AMD EPYC).", "VASP, r²SCAN+SOC single point with band energies, 4 runs (6 atoms, 294 k-points): from 18 min (bands at 32 k-points) to 51 min (bands at 271 k-points) on 16 vCPUs, summing to 2.0 h.", "BoltzTraP2, band interpolation and Boltzmann transport (6 atoms, 12 bands, 655 irreducible k-points): 16 s on 4 vCPUs (AMD EPYC).", "BoltzTraP2, band interpolation and search for valleys (6 atoms, 12 bands, 655 irreducible k-points): 12 s on 4 vCPUs (AMD EPYC).", "Together these used 33 vCPU-hours."]}}